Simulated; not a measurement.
{"series": "SiFCH3*, on the clean faces of conductors", "what_changes": "the face", "about": "These values are gathered from the members' own records, and the series may have further members that aren't given here. A pair of members is compared in the methods that have both. The methods disagree on it if two put it in opposite orders, each by more than any stated margin, and it's otherwise too close to tell if one is within that margin. Signs are counted likewise. A percentage is null where the mean size is within the margin. Agreement between methods doesn't show that they're right.", "quantities": [{"quantity": "the energy of CH4(g) + SiH4(g) + HF(g) → SiFCH3* + 3 H2(g), in eV", "methods_and_checks": ["Plane-wave PAW DFT. rev-vdW-DF2 made the structures and vibrations, from starts that learned potentials proposed, and r²SCAN+rVV10, optB88-vdW and RPBE are single points on those structures. optB88-vdW is close kin to rev-vdW-DF2, so their agreement shows little, and RPBE has no dispersion, so it binds large fragments too weakly. A star marks what is adsorbed. Each fragment is alone in its cell on a clean face, where a film that grows is crowded and rough. Energies are electronic, with no zero-point energy unless they say so. Against 9 binding energies of H, O and small molecules on Ru, Rh and Ir, derived from measurements, the mean absolute error was 0.33 eV (29% of the mean size) in rev-vdW-DF2, 0.49 (43%) in r²SCAN+rVV10, 0.33 (29%) in optB88-vdW and 0.29 (25%) in RPBE. In rev-vdW-DF2, all of them were too strong. RPBE's error is mostly that of NH₃ and two alkanes, which it binds too weakly or not at all. In rev-vdW-DF2, 7 differences between them of over 0.2 eV (0.61 on average) were 25% off, and 100% had the right sign. So rev-vdW-DF2 missed our pass mark (0.2 eV and 25%, with differences under 50% off and 85% right in sign). Trends between faces are barely tested. No measured case had a halogen, a precursor or a large ligand, or was on Mo or a compound."], "members": [{"member": "C49-TiSi₂(021)", "rev-vdW-DF2": -1.61, "r²SCAN+rVV10": -1.76, "optB88-vdW": -1.61, "RPBE": -0.94}, {"member": "C54-TiSi₂(111)", "rev-vdW-DF2": -1.41, "r²SCAN+rVV10": -1.44, "optB88-vdW": -1.4, "RPBE": -0.67}, {"member": "CoSi(100)", "rev-vdW-DF2": -1.74, "r²SCAN+rVV10": -1.82, "optB88-vdW": -1.76, "RPBE": -1.04}, {"member": "CoSi₂(110)", "rev-vdW-DF2": -1.69, "r²SCAN+rVV10": -1.87, "optB88-vdW": -1.7, "RPBE": -0.99}, {"member": "CoSi₂(111)", "rev-vdW-DF2": -1.79, "r²SCAN+rVV10": -2.04, "optB88-vdW": -1.77, "RPBE": -1.09}, {"member": "CsCl-type RuSi(110)", "rev-vdW-DF2": -1.97, "r²SCAN+rVV10": -2.03, "optB88-vdW": -1.95, "RPBE": -1.19}, {"member": "HfSi(210)", "rev-vdW-DF2": -1.64, "r²SCAN+rVV10": -1.67, "optB88-vdW": -1.66, "RPBE": -0.83}, {"member": "Ir(111)", "rev-vdW-DF2": -2.92, "r²SCAN+rVV10": -3.22, "optB88-vdW": -2.92, "RPBE": -2.08}, {"member": "IrSi(011)", "rev-vdW-DF2": -2.55, "r²SCAN+rVV10": -2.82, "optB88-vdW": -2.51, "RPBE": -1.71}, {"member": "MnP-type RhSi(011)", "rev-vdW-DF2": -2.15, "r²SCAN+rVV10": -2.27, "optB88-vdW": -2.15, "RPBE": -1.29}, {"member": "Mo(110)", "rev-vdW-DF2": -2.1, "r²SCAN+rVV10": -2.27, "optB88-vdW": -2.06, "RPBE": -1.27}, {"member": "Mo₃Si(110)", "rev-vdW-DF2": -1.67, "r²SCAN+rVV10": -1.71, "optB88-vdW": -1.69, "RPBE": -0.99}, {"member": "Mo₅Si₃(110)", "rev-vdW-DF2": -1.9, "r²SCAN+rVV10": -1.95, "optB88-vdW": -1.94, "RPBE": -1.13}, {"member": "NbSi₂(10-12)", "rev-vdW-DF2": -1.49, "r²SCAN+rVV10": -1.53, "optB88-vdW": -1.51, "RPBE": -0.8}, {"member": "NiSi(010)", "rev-vdW-DF2": -1.93, "r²SCAN+rVV10": -2.16, "optB88-vdW": -1.97, "RPBE": -1.23}, {"member": "NiSi(111)", "rev-vdW-DF2": -1.81, "r²SCAN+rVV10": -1.94, "optB88-vdW": -1.85, "RPBE": -1.18}, {"member": "NiSi₂(111)", "rev-vdW-DF2": -1.17, "r²SCAN+rVV10": -1.22, "optB88-vdW": -1.23, "RPBE": -0.52}, {"member": "Pt(111)", "rev-vdW-DF2": -3.11, "r²SCAN+rVV10": -3.42, "optB88-vdW": -3.13, "RPBE": -2.24}, {"member": "PtSi(011)", "rev-vdW-DF2": -1.53, "r²SCAN+rVV10": -1.7, "optB88-vdW": -1.55, "RPBE": -0.98}, {"member": "Ru(0001)", "rev-vdW-DF2": -2.44, "r²SCAN+rVV10": -2.67, "optB88-vdW": -2.44, "RPBE": -1.62}, {"member": "TaSi₂(10-12)", "rev-vdW-DF2": -1.44, "r²SCAN+rVV10": -1.52, "optB88-vdW": -1.46, "RPBE": -0.78}, {"member": "Ti₅Si₃(0001)", "note": "It has no spin in r²SCAN+rVV10, which would make the slab a stronger magnet. Its energy includes rev-vdW-DF2's change with spin less the clean slab's, of -0.01 eV. It had the program's warning on its electronic state: unconfirmed state.", "rev-vdW-DF2": -2.34, "r²SCAN+rVV10": -2.4, "optB88-vdW": -2.33, "RPBE": -1.3}, {"member": "W(110)", "rev-vdW-DF2": -2.25, "r²SCAN+rVV10": -2.5, "optB88-vdW": -2.22, "RPBE": -1.49}, {"member": "ZrSi₂(021)", "rev-vdW-DF2": -1.77, "r²SCAN+rVV10": -1.92, "optB88-vdW": -1.77, "RPBE": -1.11}, {"member": "hexagonal MoSi₂(10-11)", "rev-vdW-DF2": -1.85, "r²SCAN+rVV10": -1.95, "optB88-vdW": -1.86, "RPBE": -1.06}, {"member": "tetragonal MoSi₂(110)", "rev-vdW-DF2": -1.68, "r²SCAN+rVV10": -1.68, "optB88-vdW": -1.69, "RPBE": -0.94}, {"member": "tetragonal MoSi₂(112)", "rev-vdW-DF2": -1.58, "r²SCAN+rVV10": -1.68, "optB88-vdW": -1.6, "RPBE": -0.82}, {"member": "tetragonal WSi₂(112)", "rev-vdW-DF2": -1.65, "r²SCAN+rVV10": -1.79, "optB88-vdW": -1.66, "RPBE": -0.89}, {"member": "δ-Ni₂Si(100)", "rev-vdW-DF2": -1.95, "r²SCAN+rVV10": -2.22, "optB88-vdW": -1.84, "RPBE": -1.05}], "agreement": {"margin": 0.05, "all methods but RPBE": {"on_each_member's_sign": {"agree": 29, "disagree": 0}, "on_each_pair's_order": {"agree": 353, "disagree": 8, "too_close_to_tell": 45}}, "all methods": {"on_each_member's_sign": {"agree": 29, "disagree": 0}, "on_each_pair's_order": {"agree": 335, "disagree": 13, "too_close_to_tell": 58}}, "r²SCAN+rVV10 against rev-vdW-DF2": {"on_each_member's_sign": {"agree": 29, "disagree": 0}, "on_each_pair's_order": {"agree": 356, "disagree": 4, "too_close_to_tell": 46}, "mean_difference": -0.139, "mean_absolute_difference_as_percent_of_the_mean_size": 7.3, "mean_absolute_difference_in_changes_between_members_as_percent_of_their_mean_size": 22.2}, "optB88-vdW against rev-vdW-DF2": {"on_each_member's_sign": {"agree": 29, "disagree": 0}, "on_each_pair's_order": {"agree": 372, "disagree": 0, "too_close_to_tell": 34}, "mean_difference": -0.00345, "mean_absolute_difference_as_percent_of_the_mean_size": 1.2, "mean_absolute_difference_in_changes_between_members_as_percent_of_their_mean_size": 6.9}, "RPBE against rev-vdW-DF2": {"on_each_member's_sign": {"agree": 29, "disagree": 0}, "on_each_pair's_order": {"agree": 343, "disagree": 5, "too_close_to_tell": 58}, "mean_difference": 0.755, "mean_absolute_difference_as_percent_of_the_mean_size": 39.7, "mean_absolute_difference_in_changes_between_members_as_percent_of_their_mean_size": 22.9}}}]}